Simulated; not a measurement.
{"formula": "CsCoScSe3", "space_group": "Cmcm", "property": "band gap", "method": {"name": "HSE06, without phonons or spin–orbit coupling", "program": "dft", "known_error": "In our tests on 44 magnetic insulators of 3d metals, HSE06 missed the measured gap, mostly an edge of absorption, by 0.7 eV on average, and was usually too wide."}, "notes": ["Whether the gap is direct is judged in the zone of the magnetic cell, which is twice as large as the crystal's primitive cell and folds its bands.", "HSE06 can open a false gap in a magnetic chalcogenide, pnictide or intermetallic compound of V, Cr, Fe, Co or Ni that is really a metal, or make a real gap far too wide: in one of our tests three times the measured one.", "The remaining notes are on the crystal's structure and ground state.", "r²SCAN's large moments can open a gap in a chalcogenide or pnictide of Fe, Co or Ni that is really a metal, as FeSe is, though a real gap may also be over twice as wide.", "r²SCAN+rVV10 can choose the wrong magnetic order, or give one to a crystal that really has none."], "structure": {"cell": {"a": 3.94, "b": 15.848, "c": 10.371}, "sites": [["Cs", "4c", 0, 0.2578, 0.25], ["Co", "4c", 0, 0.5351, 0.25], ["Sc", "4a", 0, 0, 0], ["Se", "4c", 0, 0.9464, 0.25], ["Se", "8f", 0, 0.3866, 0.5539]], "relaxed_in": "r²SCAN+rVV10", "starting_structure": "a calculated one, made by putting other elements into a structure from the Materials Project or the Crystallography Open Database and relaxing it with the learned potential PET-OMat"}, "values": {"band_gap_eV": 2.11, "gap_type": "direct", "least_direct_gap_eV": 2.11}, "ground_state": {"method": "r²SCAN+rVV10", "program": "dft", "energy_above_hull_meV_per_atom": 0, "band_gap_eV": 0.81, "magnetic_order": "antiferromagnetic"}, "run_times": {"this_property": ["HSE06 single point with band energies (24 atoms, 12 k-points, bands at 11 k-points, spin-polarised): 2.2 min on 32 vCPUs (Intel Xeon)."]}}